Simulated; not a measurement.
{"formula": "AgNiF3", "space_group": "Pnma", "property": "refractive index and optical absorption", "method": {"name": "r²SCAN+U by independent particles, moved to HSE06's gap, without excitons, local fields, phonons or spin–orbit coupling", "program": "dft", "known_error": "We have no test on magnets, and in our tests on 54 other crystals with direct gaps over 1.2 eV, it missed the refractive index measured below the gap by 3% on average."}, "notes": ["In a magnet one shift for all transitions is crude, and those within an ion's own shell, which colour many such crystals, are missing.", "The onsets share the error of HSE06's gap. In our tests on 44 magnetic insulators of 3d metals, HSE06 missed the measured gap, mostly an edge of absorption, by 0.7 eV on average, and was usually too wide.", "The remaining notes are on the crystal's structure and ground state.", "In our tests on five chlorides and bromides, the gap in r²SCAN with a U was up to 1.5 eV too narrow. We have tested no fluoride, whose gap may be several eV too narrow.", "r²SCAN+U can choose the wrong magnetic order, or give one to a crystal that really has none."], "values": {"refractive_index_at_long_wavelengths": 1.66, "electronic_permittivity": 2.76, "refractive_index_at_589_nm": 1.68, "birefringence_at_long_wavelengths": 0.002, "birefringence_at_589_nm": 0.002, "abbe_number": 52, "onset_of_direct_absorption_at_1_per_μm_eV": 4.69, "onset_above_band_gap_eV": 0.8, "onset_of_direct_absorption_at_10_per_μm_eV": 6.86, "direct_absorption_at_589_nm_per_μm": 0, "efficiency_of_an_ideal_solar_cell_0.5_μm_thick_by_direct_absorption_percent": 0.0}, "structure": {"cell": {"a": 5.564, "b": 7.849, "c": 5.566}, "sites": [["Ag", "4c", 0.0311, 0.25, 0.4935], ["Ni", "4a", 0, 0, 0], ["F", "4c", 0.4879, 0.25, 0.5759], ["F", "8d", 0.214, 0.5391, 0.7138]], "relaxed_in": "r²SCAN+U (U = 2.4 eV on Ni)", "starting_structure": "a calculated one from the Alexandria database"}, "ground_state": {"method": "r²SCAN+U", "program": "dft", "energy_above_hull_meV_per_atom": 0, "magnetic_order": "antiferromagnetic"}, "notes_on_the_results": {"notes": ["Every transition is moved up by 1.50 eV, which makes the least direct gap 3.90 eV, as in HSE06. That is also its band gap.", "The transition across r²SCAN+U's least direct gap, at Γ, is forbidden or nearly so: its Kane energy 2|p|²/m is under 0.01 eV. The first transition at that point whose mean Kane energy is 1 eV or more lies 2.92 eV higher.", "Direct absorption that is under 1 per μm, but can still matter in a thick piece, begins at the least direct gap of 3.90 eV.", "Some polarisation reaches 1 per μm at 4.66 eV, and at 4.74 eV all of them do, a spread of 0.08 eV. By axis, it is first reached at 4.69 eV along a, 4.74 eV along b and 4.66 eV along c.", "Up to 11 eV, the mean ε₂, smoothed by 0.1 eV, has peaks of 3.2 at 7.6 eV and 2.3 at 10.6 eV."]}, "run_times": {"this_property": ["HSE06 single point with band energies (20 atoms, 36 k-points, bands at 6 k-points, spin-polarised): 62 s on 16 vCPUs (AMD EPYC).", "r²SCAN+U single point with independent-particle optics (20 atoms, 150 k-points, 75-point k-mesh for the optics, 191 bands, k·p interpolation between the k-points, spin-polarised): 64 s on 16 vCPUs (AMD EPYC).", "r²SCAN+U single point with independent-particle optics (20 atoms, 150 k-points, 1 k-point for the optics, 48 empty bands, spin-polarised): 50 s on 16 vCPUs (AMD EPYC).", "Together these used 47 vCPU-minutes."]}}